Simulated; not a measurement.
{"formula": "ZnGa2SeS3", "space_group": "P1", "property": "surface energy and band edges", "of": {"face": "(0 1 -1)", "terminations": ["S, with Ga at 0.54 Å beneath it as cut", "S, with Zn at 0.59 Å, S at 1.21 Å and Ga at 1.80 Å beneath it as cut"]}, "method": {"name": "r²SCAN on a slab", "program": "dft"}, "notes": ["The cut breaks 3.1 Ga–S (2.29 Å) and 3.1 Zn–S (2.34 Å) bonds per nm², for the two new faces together.", "The slab's two sides differ, so its energy and stress are their means, and any pair of numbers is in the order of the terminations.", "The slab is bare and stoichiometric. A learned potential (PET-OMat) chose its cut.", "The remaining notes are on the crystal's structure and ground state.", "The gap in r²SCAN is typically 20 to 30% too narrow, by our tests."], "caution": "Some of these results are doubtful; see the notes after them.", "structure": {"cell": {"a": 5.367, "b": 5.395, "c": 6.439, "alpha": 113.85, "beta": 113.92, "gamma": 90.7}, "sites": [["Zn", "1a", 0, 0, 0], ["Ga", "1a", 0.5099, 0.4934, 0.0032], ["Ga", "1a", 0.7643, 0.2554, 0.5097], ["Se", "1a", 0.3805, 0.8648, 0.2775], ["S", "1a", 0.1361, 0.1239, 0.7465], ["S", "1a", 0.6237, 0.6164, 0.7463], ["S", "1a", 0.8846, 0.3821, 0.2589]], "relaxed_in": "r²SCAN", "starting_structure": "a calculated one from the Open Quantum Materials Database", "slab": {"atoms": 35, "thickness_A": 23.9, "surface_cell": {"a": 5.37, "b": 6.52, "gamma": 65.8}}}, "values": {"mean_surface_energy_J_per_m2": null, "ionisation_energy_eV": null, "electron_affinity_eV": null}, "ground_state": {"method": "r²SCAN", "program": "dft", "energy_above_hull_meV_per_atom": 4, "magnetic_order": "none"}, "notes_on_the_results": {"notes": ["As cut, the slab has an electric field inside, from a polar cut or from charge that passes between its sides, and it wasn't relaxed. Another termination of this face needn't have one. Such a field tilts a slab's levels, and makes its energy depend on its thickness. So its figures are unreliable, and none is given as a value."], "on_the_method": {"known_error": "None applies, since it gives no value."}}, "run_times": {"this_property": ["The learned potential PET-OMat, first guess at the structure, which DFT may not use (7 atoms): 8 s on 4 vCPUs (AMD EPYC).", "The learned potential PET-OMat, screening and relaxations of candidate slabs, 6 runs (at most 128 atoms): from 44 s (1 face) to 3.7 min (14 faces) on 16 vCPUs (AMD EPYC), summing to 8.1 min.", "r²SCAN single point, 20 runs: from 19 s (42 atoms, 8 k-points, cell with vacuum) to 2.3 min (42 atoms, 81 k-points, cell with vacuum) on 16 vCPUs (AMD EPYC), summing to 18 min.", "r²SCAN single point, 7 runs: from 10 s (7 atoms, 96 k-points) to 27 s (42 atoms, 3 k-points, cell with vacuum) on 4 vCPUs (AMD EPYC), summing to 96 s.", "r²SCAN relaxation in a fixed cell, 2 runs (6 k-points, cell with vacuum, 7 steps): 35 s (42 atoms) and 58 s (63 atoms) on 16 vCPUs (AMD EPYC).", "r²SCAN single point with band energies (63 atoms, 8 k-points, bands at 22 k-points, cell with vacuum): 2.0 min on 16 vCPUs (AMD EPYC).", "r²SCAN single point with band energies, 2 runs (7 atoms, bands at 1 k-point): 8 s (72 k-points) and 8 s (4×4×4 k-mesh) on 4 vCPUs (AMD EPYC).", "HSE06 single point, 2 runs: 13 s (7 atoms, 72 k-points) and 78 s (42 atoms, 3 k-points, cell with vacuum) on 16 vCPUs (AMD EPYC).", "Together these used 8.6 vCPU-hours.", "These runs were for 7 cuts of its faces together."]}}